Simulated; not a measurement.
{"formula": "Li2Tl2PuSe4", "space_group": "C2/m", "property": "Bader charges", "method": {"name": "r²SCAN+rVV10, with Bader's analysis of the density", "program": "our DFT code", "known_error": "In our tests on over 100 crystals, our DFT code's and VASP's mean charges of an element differed by 0.01 e in the median, and by about 0.3 e at most, in perchlorates, where our DFT code's match a calculation with all the electrons."}, "notes": ["Sites are numbered by element in the order of the structure's list, and are given only where an element's atoms differ by 0.05 e or more.", "A Bader charge is not an oxidation state: in a salt it's usually smaller, and in an alloy it also counts how the atoms share the space.", "Our own script averages the atoms' charges, and gives any maximum of the density on a bond between two like atoms of a non-metal or metalloid to those atoms.", "The values leave out spin–orbit coupling.", "The remaining notes are on the crystal's structure and ground state.", "A partly filled 5f shell has several states in r²SCAN, and a calculation can end in one that is up to 0.1 eV per atom above the lowest, with another gap and another ranking of the magnetic orders.", "r²SCAN puts the filled 5f levels of plutonium too high and the empty ones too low, so the real gap may be much wider than r²SCAN's.", "r²SCAN+rVV10 can choose the wrong magnetic order, or give one to a crystal that really has none."], "caution": "The crystal's structure or ground state is in some doubt; see the notes after the results.", "values": {"mean_charges_e": {"Li": 0.87, "Tl": 0.57, "Pu": 1.8, "Se": -1.17}, "charges_of_unlike_sites_e": {"Se1": -1.26, "Se2": -1.08}, "mean_basin_volumes_Å3": {"Li": 3.6, "Tl": 30.9, "Pu": 20.0, "Se": 34.9}}, "structure": {"cell": {"a": 15.254, "b": 4.227, "c": 7.594, "beta": 111.04}, "sites": [["Li", "4i", 0.3175, 0, 0.0119], ["Tl", "4i", 0.1382, 0, 0.56], ["Pu", "2a", 0, 0, 0], ["Se", "4i", 0.1981, 0, 0.182], ["Se", "4i", 0.4856, 0, 0.2379]], "relaxed_in": "r²SCAN+rVV10", "starting_structure": "a calculated one from the Alexandria database"}, "ground_state": {"method": "r²SCAN+rVV10", "program": "our DFT code", "energy_above_hull_meV_per_atom": 28, "magnetic_order": "antiferromagnetic", "kind_of_order_is_decided_in_this_method": false}, "notes_on_the_results": {"notes": ["The remaining notes are on the crystal's structure and ground state.", "The ground state's moments on plutonium are the spins alone, without the orbital moments that spin–orbit coupling brings. The real moments on plutonium, and their order, may be quite different, or they may vanish.", "In its magnetic order, a distortion strains the crystal by up to 0.3%, which is averaged out in the structure that is given."]}, "run_times": {"this_property": ["Our DFT code, r²SCAN+rVV10 single point with Bader charges (18 atoms, 100 k-points, spin-polarised): 2.9 min on 16 vCPUs (Intel Xeon)."]}}